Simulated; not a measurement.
{"material": "amorphous Zn₅₂Sn₃₇W₁₁ oxide", "family": "amorphous oxide semiconductors", "design": {"base": "Zn", "second": "W", "second_percent": 11, "third": "Sn", "third_percent": 37, "fourth": null, "fourth_percent": 0}, "nominal_atomic_percent": {"O": 61.39, "Sn": 14.29, "W": 4.25, "Zn": 20.08}, "method": "One cell of this glass, which learned potentials quenched from the melt and DFT then relaxed. One cell's values scatter about the glass's. Springs kept the hot anions from pairing. So fast a quench leaves more disorder than a real glass has, and the composition may really crystallise or unmix. VASP then calculated the cells in r²SCAN+rVV10 at one k-point, without spin. A cell counts as relaxed if no force is over 0.15 eV/Å. A learned potential proposes how the ions follow a strain or a field, and directions in which it slides are pinned. That can leave one cell's modulus a fifth too high. The moduli are Voigt's averages, an upper bound. Neighbours are counted within 1.32 times the cation's usual distance to its three nearest anions, and their means are over the cations. The mean bond length averages each kind of bond's median. The formation energy is from the elements' crystals and molecules, whose runs had their own cutoff and k-meshes, with no correction. The electrons' responses are plain r²SCAN's. The spectrum is of independent electrons on a finer mesh, with the empty bands raised by HSE06's shift. Tauc's line is fitted where α is 30,000 to 200,000 per cm, and no gap is given where it ends well below the cells' lowest transitions. The index is at 633 nm, from ε∞ in a finite field, with that spectrum's dispersion.", "check_against_measurements": {"summary": "Against measurements on dense films and bulk glasses of oxides and oxynitrides, this method's mean error, and its root-mean-square error in a change, were: density 1% low and 5% (45 cases); Young's modulus 18% low and 21% (29 cases); index 1% high and 3% (34 cases); dielectric constant κ 3% low and 37% (76 cases); Tauc gap 13% low and 23% (31 cases, and 1 with no value). Over amorphous materials of all sorts, they were 1% high and 2% for 50 bond lengths, and 1% high and 13% for 53 coordination numbers. No formation energy or thermal conductivity was compared.", "properties": {"density": {"bar": "met", "least_change_taken_as_resolved": "12%"}, "Young's modulus": {"bar": "missed, with an error in a change of 21% (23% among films), against a bar of 11% and 64% for predicting no change", "least_change_taken_as_resolved": "26%"}, "refractive index": {"bar": "missed, with an error in a change of 4.1% among films, against a bar of 3.5% and 19% for predicting no change", "least_change_taken_as_resolved": "7%"}, "dielectric constant κ": {"bar": "missed, with an error in a change of 37% (45% among films), against a bar of 15% and 90% for predicting no change", "least_change_taken_as_resolved": "57%"}, "mean bond length": {"bar": "missed, with an error in a change of 2.7% among films, against a bar of 2% and 22% for predicting no change", "least_change_taken_as_resolved": "4%"}, "mean coordination number": {"bar": "missed, with an error in a change of 13% (15% among films), against a bar of 10% and 69% for predicting no change", "least_change_taken_as_resolved": "17%"}}}, "atoms_in_the_cell": {"O": 60, "Sn": 14, "W": 4, "Zn": 20}, "density_g_per_cm3": 6.271, "youngs_modulus_gpa": 106.357, "mean_coordination": 4.921, "mean_bond_length_angstrom": 2.008, "formation_energy_ev_per_atom": -1.778, "bulk_modulus_gpa": 110.071, "shear_modulus_gpa": 39.716, "failures": [], "structure_from_the_learned_potential": {"cubic_cell_side_angstrom": 10.728, "positions_angstrom": {"O": [[10.708, 10.656, 6.473], [9.443, 3.145, 7.512], [3.982, 10.471, 2.512], [4.192, 7.762, 4.292], [0.865, 2.927, 2.219], [4.394, 2.378, 1.578], [6.285, 9.597, 4.86], [4.956, 4.796, 4.777], [0.686, 1.797, 8.149], [10.036, 10.294, 9.105], [1.203, 0.004, 0.94], [0.099, 5.835, 3.72], [4.706, 9.879, 7.873], [0.638, 2.621, 5.46], [9.616, 4.592, 10.033], [7.734, 1.58, 8.906], [9.858, 7.222, 1.235], [4.435, 5.104, 7.948], [2.187, 7.572, 1.874], [9.195, 4.228, 1.93], [1.171, 5.051, 0.655], [8.975, 6.718, 5.477], [9.136, 7.649, 8.934], [3.29, 2.573, 7.169], [8.12, 3.979, 4.461], [8.653, 1.435, 5.846], [4.03, 9.698, 10.511], [6.242, 4.301, 2.191], [2.647, 7.226, 9.834], [5.089, 2.23, 9.451], [6.573, 9.473, 1.933], [3.303, 7.873, 7.302], [1.925, 4.556, 8.705], [5.949, 1.242, 6.579], [1.99, 9.864, 8.911], [4.12, 4.601, 10.545], [6.053, 7.34, 6.354], [3.307, 10.294, 5.549], [9.125, 10.175, 0.919], [3.285, 2.573, 4.492], [10.393, 2.209, 10.707], [9.202, 1.423, 3.121], [1.253, 8.074, 4.551], [7.126, 4.262, 7.016], [9.829, 9.047, 3.178], [6.818, 4.579, 10.001], [5.165, 7.679, 9.322], [7.32, 7.298, 0.467], [1.095, 0.25, 3.689], [2.523, 1.813, 10.233], [10.567, 5.337, 6.992], [0.389, 8.131, 7.129], [7.31, 2.104, 0.994], [4.711, 7.199, 1.33], [7.596, 7.076, 3.194], [3.375, 4.998, 2.642], [6.19, 2.017, 3.833], [2.232, 5.619, 5.792], [6.746, 10.12, 9.884], [8.318, 9.306, 6.872]], "Sn": [[0.435, 7.534, 2.727], [8.353, 8.497, 1.829], [0.359, 6.637, 5.648], [0.902, 0.692, 9.811], [3.016, 5.998, 0.881], [3.333, 3.213, 9.034], [4.61, 8.83, 5.936], [5.774, 3.254, 0.384], [10.428, 0.138, 2.303], [5.791, 8.7, 0.211], [5.988, 0.649, 8.526], [7.862, 2.806, 2.814], [5.653, 5.432, 6.463], [4.622, 3.435, 3.272]], "W": [[3.374, 8.726, 9.026], [9.729, 8.959, 7.924], [10.338, 1.724, 6.621], [10.658, 3.75, 0.944]], "Zn": [[2.671, 6.051, 7.759], [1.652, 2.024, 3.703], [0.084, 4.263, 8.544], [8.923, 6.352, 10.405], [8.871, 5.629, 3.649], [7.478, 7.883, 5.06], [8.137, 0.672, 10.588], [7.447, 10.721, 5.835], [3.253, 0.729, 1.065], [3.644, 8.655, 2.678], [8.852, 4.854, 6.303], [5.481, 5.839, 9.496], [4.012, 1.27, 5.967], [2.33, 3.709, 5.978], [6.249, 6.258, 2.063], [8.027, 3.486, 8.919], [1.431, 9.887, 5.243], [5.721, 0.026, 3.217], [3.343, 6.085, 4.254], [7.075, 2.698, 5.729]]}}, "structure_relaxed_by_dft": {"cubic_cell_side_angstrom": 10.729, "positions_angstrom": {"O": [[10.679, 10.615, 6.48], [9.474, 3.115, 7.551], [3.988, 10.479, 2.504], [4.189, 7.777, 4.304], [0.844, 2.912, 2.216], [4.398, 2.382, 1.578], [6.281, 9.6, 4.868], [4.981, 4.801, 4.771], [0.74, 1.746, 8.12], [10.024, 10.307, 9.096], [1.197, 0.008, 0.94], [0.102, 5.827, 3.709], [4.704, 9.879, 7.883], [0.631, 2.607, 5.456], [9.619, 4.605, 10.037], [7.732, 1.572, 8.902], [9.857, 7.222, 1.238], [4.456, 5.104, 7.957], [2.186, 7.579, 1.87], [9.182, 4.231, 1.919], [1.175, 5.059, 0.665], [8.986, 6.714, 5.478], [9.149, 7.659, 8.93], [3.299, 2.597, 7.165], [8.133, 3.975, 4.458], [8.651, 1.436, 5.856], [4.022, 9.713, 10.515], [6.244, 4.307, 2.192], [2.637, 7.228, 9.849], [5.089, 2.24, 9.455], [6.582, 9.493, 1.948], [3.315, 7.882, 7.308], [1.931, 4.572, 8.71], [5.938, 1.239, 6.587], [1.981, 9.861, 8.924], [4.126, 4.611, 10.549], [6.055, 7.338, 6.362], [3.301, 10.298, 5.554], [9.133, 10.169, 0.919], [3.282, 2.584, 4.492], [10.388, 2.216, 10.684], [9.174, 1.397, 3.114], [1.25, 8.076, 4.542], [7.14, 4.247, 7.015], [9.822, 9.047, 3.187], [6.831, 4.587, 10.004], [5.153, 7.693, 9.346], [7.316, 7.315, 0.466], [1.09, 0.242, 3.692], [2.522, 1.822, 10.231], [10.593, 5.264, 6.921], [0.404, 8.108, 7.128], [7.309, 2.107, 0.987], [4.711, 7.211, 1.345], [7.595, 7.084, 3.2], [3.38, 5.007, 2.642], [6.194, 2.019, 3.837], [2.246, 5.627, 5.786], [6.726, 10.133, 9.903], [8.308, 9.286, 6.855]], "Sn": [[0.436, 7.535, 2.725], [8.354, 8.5, 1.836], [0.364, 6.632, 5.637], [0.899, 0.695, 9.816], [3.018, 6.004, 0.881], [3.335, 3.224, 9.032], [4.616, 8.842, 5.947], [5.778, 3.265, 0.383], [10.427, 0.134, 2.309], [5.783, 8.717, 0.234], [5.981, 0.654, 8.534], [7.864, 2.807, 2.808], [5.67, 5.426, 6.467], [4.619, 3.44, 3.271]], "W": [[3.372, 8.725, 9.037], [9.739, 8.968, 7.903], [10.343, 1.707, 6.637], [10.656, 3.756, 0.933]], "Zn": [[2.689, 6.053, 7.744], [1.645, 2.021, 3.705], [0.083, 4.314, 8.552], [8.911, 6.361, 10.408], [8.869, 5.631, 3.634], [7.492, 7.894, 5.083], [8.147, 0.667, 10.588], [7.449, 10.728, 5.833], [3.252, 0.734, 1.055], [3.641, 8.664, 2.69], [8.864, 4.81, 6.263], [5.496, 5.857, 9.507], [3.997, 1.277, 5.969], [2.294, 3.713, 5.981], [6.242, 6.261, 2.082], [8.034, 3.48, 8.923], [1.427, 9.886, 5.256], [5.72, 0.048, 3.222], [3.367, 6.09, 4.258], [7.061, 2.68, 5.727]]}}, "run_times": ["melt and quench on the learned potential PET-MAD-S 1.6 (with VASP's single points, to correct its pressure), 6 runs (98 to 102 atoms): 4,228 to 5,784 s each on 16 vCPUs (AMD EPYC).", "r²SCAN+rVV10 relaxation in VASP, 6 runs (98 to 102 atoms): 1,045 to 5,146 s each on 16 vCPUs (AMD EPYC, Intel Xeon).", "r²SCAN response to a field in VASP, 4 runs (98 to 102 atoms): 2,820 to 4,101 s each on 16 vCPUs (AMD EPYC).", "r²SCAN+rVV10 force constants in VASP, 4 runs (98 to 102 atoms): 1,511 to 5,395 s each on 16 vCPUs (AMD EPYC, Intel Xeon).", "r²SCAN+rVV10 elastic constants in VASP, 6 runs (98 to 102 atoms): 2,421 to 3,456 s each on 16 vCPUs (AMD EPYC, Intel Xeon).", "HSE06 levels in VASP, 4 runs (98 to 102 atoms): 215 to 450 s each on 16 vCPUs (AMD EPYC, Intel Xeon).", "r²SCAN optical spectrum in VASP, 4 runs (98 to 102 atoms): 1,222 to 2,911 s each on 16 vCPUs (AMD EPYC, Intel Xeon)."]}